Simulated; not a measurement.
{"title": "A matched pair for the selective deposition of Ru: Ru(tmm)(CO)₃, with aniline as the inhibitor, on Ru(0001) and on SiO₂", "precursor": "Ru(tmm)(CO)₃ [tricarbonyl(trimethylenemethane)ruthenium]", "inhibitor": "aniline", "co-reactant": "H₂ [hydrogen]", "series": ["Selective deposition: Ru(tmm)(CO)₃ [tricarbonyl(trimethylenemethane)ruthenium], after aniline, on two surfaces. The first is each member in turn, and the second is amorphous SiO₂ with 4.1 OH per nm²", "Selective deposition: each precursor, after aniline, on two surfaces. The first is bare Ru(0001), and the second is amorphous SiO₂ with 4.1 OH per nm²", "Selective deposition: Ru(tmm)(CO)₃ [tricarbonyl(trimethylenemethane)ruthenium], after each inhibitor, on two surfaces. The first is bare Ru(0001), and the second is amorphous SiO₂ with 4.1 OH per nm²", "Selective deposition: Ru(tmm)(CO)₃ [tricarbonyl(trimethylenemethane)ruthenium], after aniline, on two surfaces. The first is bare Ru(0001), and the second is each member in turn"], "method": "Plane-wave PAW DFT, on periodic slabs. Learned potentials quenched any glass and proposed the poses and paths, and r²SCAN+rVV10 refined the lowest, so it gives the structures, bond lengths and charges. The other functionals' energies are single points on those structures, with hybrids only where the slab has a gap. A lower pose or path may exist, and only a few sorts of first reaction were searched. On a layer those were up to three sorts at what is left of the surface, and one attack on the inhibitor.", "known_errors": "Such calculations failed our test of whether they predict a measured selectivity. A kinetic rule, which we fixed beforehand, turned their energies into a call of growth on one surface, on the other, or with no selectivity. It was right for 22 of 50 published cases (44%), where always saying “no selectivity” is right for 25. Of the 25 selective cases it got 6 and had 3 backwards, and it called 9 of the other 25 selective. Where all the functionals agreed it was right for 19 of 38. On 24 further cases it got 11, as does that same guess. This tests the slabs, the energies and that rule together, and says nothing of any one energy's accuracy. The simpler comparisons of rates that are given here weren't tested themselves, and neither they nor the methods' agreement should be read as a forecast of whether or where a film grows. Each surface is one small, ideal patch, which is taken to stay as it is. A rate is that of the most reactive site that was found, however scarce, so a face with few such sites can seem as reactive as one with many. Steps, grain boundaries, dirt, later reactions, the precursor's decomposition in the gas and the growth of nuclei are left out, so a ratio of first steps' rates isn't a film's selectivity. This method's transition states missed our check against measurements: r²SCAN+rVV10 put 18 of 19, mostly of small molecules on silicon and metals, lower against the gas than experiments do, and was off by 0.38 eV on average (76% of their mean size, or 3.7 decades in a rate at 250 °C), and rev-vdW-DF2 by 0.30 eV (59%). A second check judged r²SCAN+rVV10's mean errors by pass marks that we fixed beforehand. Its measurements are mostly of small molecules, and its desorptions mostly of weakly bound ones, near 200 K. The 55 free-energy barriers to desorption from metals were 22% off, mostly too high, which passes, but is no better than guessing one value for all (rev-vdW-DF2 was 30% off, mostly too low, and misses). Without Au and Ag r²SCAN+rVV10's error is 32%, which would miss. The 31 on bare oxides and graphite were 18% off, which passes (rev-vdW-DF2 was 29% off, and misses). The 20 prefactors of desorption were 1.5 decades off, mostly too high, which only just passes, but is no better than guessing one value for all. The 16 free-energy barriers to a first reaction on metals were 26% off, mostly too low, which misses (rev-vdW-DF2 was 26% off, mostly too low, and misses). The 14 free-energy barriers to a layer's decomposition on metals were 51% off, mostly too high, which misses, and is no better than guessing one value for all (rev-vdW-DF2 was 50% off, and misses). The worst was four times too high, in a perfect layer that left its fragments no free site, and 3 more layers gave no value. The 10 chances that a precursor reacts at a collision were 4.2 decades off, too high in 8, which misses, and is no better than guessing one value for all (rev-vdW-DF2 was 4.0 decades off, too high in 8, and misses). About half of those references are our estimates from the dose that saturates a face, whereas the calculation is for its best site. The 12 chances that H₂ or CH₄ reacts at a collision with a metal were 1.6 decades off, too high in 12, which passes (rev-vdW-DF2 was 1.0 decades off, too high in 10, and passes). The 43 full layers' densities were 27% off, which misses. On metals the outcome was right for 42 of 43 molecules that react on heating, and 18 of 27 that leave whole, which misses. Another 5 of its slowest cases hadn't ended. No rate was checked for a precursor of Mo, Ru or Hf, on a native oxide, or for any precursor on a layer. The SiO₂ slab isn't in its lowest form. The values here count from the slab as it was prepared, unless they say otherwise.", "definitions": "Energies are electronic ones, in eV, with no zero-point term. A binding energy, a top and a reaction energy count from the surface and the molecule apart, and are negative where they lie lower. A reaction's top is its highest saddle, or what stands in for one, and its products may lie higher still. Its barrier is that top above the whole molecule's bound state, as it's given. No barrier was searched between that state and the gas or a path's start, so the desorption barrier is taken as the binding's size. A reaction's values are those of the site where its path was followed, and its product may lie lower at another. A table of the fastest reaction's rates takes each method's own fastest at each temperature. But on a layer each reaction's way in from the gas was followed too, and gives the top where it's the harder step. A layer's loss counts from the intact layer, with any co-reactant apart. It's that of one of the better-held molecules, so a weaker one may go sooner, and the last ones later. A method that has no value for it is given r²SCAN+rVV10's in the fates. Those and the uptakes are a freshly dosed layer's, before any co-reactant. A star marks what is bound to the surface, and ·H a molecule or ligand that has taken up a hydrogen.", "rates": {"about": "Rates are by transition-state theory, from each named method's energies on r²SCAN+rVV10's structures, with a value for each temperature. The spread is the range of the methods' logarithms. rev-vdW-DF2 and optB88-vdW are close kin, so their agreement shows little. Gases are ideal, with their translation, rigid rotation, symmetry number and spin. Calculated vibrations are r²SCAN+rVV10's harmonic ones, of the whole molecule and of the surface's light atoms that it engages. A small imaginary one counts as real, and any under 50 cm⁻¹ is raised to that. Estimated vibrations come from a rule of ours, which turns a gas's rigid motions into soft vibrations and is fitted to calculated ones, so their prefactors are only typical ones. On 919 calculated states, most of them outside that fit, it misses the free energy's thermal part by 12% on average (about 13-fold in a rate at 280 °C), and by far more with bulky ligands, so it's shifted to match a like calculated state where there is one. For a bulky precursor that is bonded or reacting on an insulator's layer, that shift instead comes from fits of ours to how tightly its structure is held, made on about 4,000 calculated states. With each face left out in turn, they miss those states' thermal part by 5% on average (about threefold in a rate at 250 °C). They're less sure in the most crowded states, and at a top that is no saddle. On a conductor's layer the same fits are used, and are less sure, since they were made on insulators. They're corrected there by half of their mean miss on the clean face, for that precursor or else for others. Every site is taken to cover 0.2 nm², to match the calculated one, to ignore its neighbours and to trap each molecule that strikes it while it's empty. Desorption follows from that by detailed balance. “At once” marks a constant over kT/h, about 10¹³ s⁻¹, where this theory fails and no spread is given. A reaction's rate is how fast an unreacted site is converted for good, if that were its only reaction. A product can fall back until its by-product leaves, or until a further step uses it up, which is assumed to take a second. Only the time that a site spends unreacted is counted, so a rate can exceed that step's. A layer's group that leaves as a molecule counts as lost only once it's in the gas. An H atom that splits off an arriving molecule on a metal is assumed not to return. The rate includes the wait for a molecule, so it can't exceed the collisions, and methods that all reach that limit may still differ on the barrier. Tunnelling, other conformers and a weakly bound molecule's free gliding are left out, so the spread isn't the whole error. These are single steps on an ideal face, and not rates of growth.", "celsius": [150, 250, 350], "pressures_Pa": {"precursor": 10, "inhibitor": 100, "co-reactant": 100}}, "surfaces": {"Ru(0001)": {"is": "bare Ru(0001)", "work_function_eV": {"r²SCAN+rVV10": 5.15}}, "SiO₂": {"is": "amorphous SiO₂ with 4.1 OH per nm²", "note": "This is one patch of 1.5 nm² of one glass, whose sites differ from each other and from other patches'. It has strained small rings, and hollows about 5 Å deep.", "its_form_here": "These are the values of another form of the surface, 0.02 eV below the prepared one in r²SCAN+rVV10, to which it relaxed once a molecule was taken off.", "slab's_band_edges_from_the_vacuum_eV": {"r²SCAN+rVV10": {"highest_filled": -7.92, "lowest_empty": -1.73}, "HSE06-D3(BJ)": {"highest_filled": -8.86, "lowest_empty": -1.55}}}}, "precursor_on_the_clean_surfaces": {"Ru(0001)": {"cell": "1.01 nm², 64 atoms before the gas, 3×3 k-points and 540 eV", "doubts": ["Some of these results are doubtful; see the notes after them."], "whole_molecule": {"held_by": "10 bonds between its C and the face's Ru, 3 bonds between its Ru and the face's Ru and 1 bond between its O and the face's Ru", "shortest_distances_Å": {"its C to the face's Ru": 2.0, "its Ru to the face's Ru": 2.66, "its O to the face's Ru": 2.19}, "its_most_stretched_bond": "Ru–C, by 61%", "bader_charge_of_the_bound_molecule_e": -1.39, "binding_energy_eV": {"r²SCAN+rVV10": -4.17, "rev-vdW-DF2": -3.54, "optB88-vdW": -3.2, "spread": "0.97 eV (23%)"}, "vibrations": "calculated", "desorption": {"log10_prefactor_per_second_at_250_C": 18.9, "log10_rate_constant_per_second": {"r²SCAN+rVV10": [-32.3, -22.5, -15.8], "rev-vdW-DF2": [-24.7, -16.3, -10.7], "optB88-vdW": [-20.7, -13.1, -8.0], "spread": [11.6, 9.4, 7.8]}}}, "fastest_reaction_by_r²SCAN+rVV10_at_250_C": {"equation": "Ru(tmm)(CO)₃ → C₇H₅O₃Ru* + H*, by C–H scission", "doubts": ["Its top is the highest structure on the lowest way through all that DFT's search calculated, and may be no true saddle.", "Some of these results are doubtful; see the notes after them."], "sort": "scission of one of its C–H bonds", "lengths_at_its_top_Å": {"C–H, parting": 1.57}, "bader_charge_of_the_gas's_atoms_at_its_end_e": -1.74, "barrier_eV": {"r²SCAN+rVV10": 0.26, "rev-vdW-DF2": 0.26, "optB88-vdW": 0.31, "spread": "0.05 eV (19%)"}, "top_eV": {"r²SCAN+rVV10": -3.91, "rev-vdW-DF2": -3.27, "optB88-vdW": -2.89, "spread": "1.02 eV (26%)"}, "reaction_energy_eV": {"r²SCAN+rVV10": -4.55, "rev-vdW-DF2": -3.88, "optB88-vdW": -3.49, "spread": "1.06 eV (23%)"}, "vibrations": "calculated", "log10_prefactor_per_second_at_250_C": 13.1, "notes_on_the_results": {"doubts": ["An approximate top stands in for its transition state, so its rate is rough."]}}, "log10_rate_of_the_fastest_reaction_per_site_per_second": {"r²SCAN+rVV10": [4.2, 4.2, 4.1], "rev-vdW-DF2": [4.2, 4.2, 4.1], "optB88-vdW": [4.2, 4.2, 4.1], "spread": [0.0, 0.0, 0.0]}, "other_reactions": [{"equation": "Ru(tmm)(CO)₃ → Ru(tmm)(CO)₂* + CO*", "doubts": ["Some of these results are doubtful; see the notes after them."], "r²SCAN+rVV10": {"top_eV": -3.94, "reaction_energy_eV": -4.26}, "notes_on_the_results": {"doubts": ["At 250 °C its product mostly falls back.", "Its top has no imaginary vibration among the atoms that were moved, so it's very flat, or needs more of the face to move.", "Its reaction energy is that of a lower form of the product, to which no way was calculated."]}}], "notes_on_the_results": {"doubts": ["The bound molecule has a bond far longer than in the gas (Ru–C, by 61%), so it's only loosely called whole. Its binding, and the barriers that count from it, are those of a molecule that has already opened or partly come apart."]}}, "SiO₂": {"cell": "1.45 nm², 101 atoms before the gas, 1×1 k-points and 540 eV", "whole_molecule": {"held_by": "1 hydrogen bond between its O and the face's H", "shortest_distances_Å": {"its O to the face's H": 2.04}, "bader_charge_of_the_bound_molecule_e": 0.04, "binding_energy_eV": {"r²SCAN+rVV10": -0.86, "rev-vdW-DF2": -0.73, "optB88-vdW": -1.06, "HSE06-D3(BJ)": -0.93, "ωB97M-V": -0.89, "spread": "0.33 eV (38%)"}, "vibrations": "calculated", "desorption": {"log10_prefactor_per_second_at_250_C": 17.6, "log10_rate_constant_per_second": {"r²SCAN+rVV10": [8.8, 10.5, 11.6], "rev-vdW-DF2": [10.3, 11.7, 12.7], "optB88-vdW": [6.3, 8.5, 9.9], "HSE06-D3(BJ)": [7.9, 9.8, 11.0], "ωB97M-V": [8.4, 10.2, 11.4], "spread": [4.0, 3.2, 2.8]}}}, "fastest_reaction_by_r²SCAN+rVV10_at_250_C": {"equation": "O–H* + Ru(tmm)(CO)₃ → O–Ru(CO)₃(tmm·H)*", "doubts": ["Some of these results are doubtful; see the notes after them."], "sort": "addition of the face's O–H to its tmm ligand and its Ru", "lengths_at_its_top_Å": {"O–H, parting": 1.51, "H–C, forming": 1.3, "Ru–O, forming": 3.41}, "bader_charge_of_the_gas's_atoms_at_its_end_e": 0.73, "barrier_eV": {"r²SCAN+rVV10": 1.03, "rev-vdW-DF2": 0.96, "optB88-vdW": 0.96, "HSE06-D3(BJ)": 1.05, "ωB97M-V": 1.02, "spread": "0.09 eV (9%)"}, "top_eV": {"r²SCAN+rVV10": 0.17, "rev-vdW-DF2": 0.24, "optB88-vdW": -0.1, "HSE06-D3(BJ)": 0.12, "ωB97M-V": 0.13, "spread": "0.34 eV (200%)"}, "reaction_energy_eV": {"r²SCAN+rVV10": -1.23, "rev-vdW-DF2": -1.05, "optB88-vdW": -1.39, "HSE06-D3(BJ)": -1.19, "ωB97M-V": -1.33, "spread": "0.34 eV (28%)"}, "vibrations": "calculated", "log10_prefactor_per_second_at_250_C": 12.0, "notes_on_the_results": {"doubts": ["By r²SCAN+rVV10 at 250 °C its product mostly falls back, so its rate rests on the assumed further step, and would be higher if that is quicker.", "Its reaction energy is that of a lower form of the product, to which no way was calculated."]}}, "log10_rate_of_the_fastest_reaction_per_site_per_second": {"r²SCAN+rVV10": [-3.4, -3.8, -5.5], "rev-vdW-DF2": [-4.3, -5.5, -6.9], "optB88-vdW": [-0.3, -2.2, -4.2], "HSE06-D3(BJ)": [-2.8, -4.1, -5.8], "ωB97M-V": [-3.0, -3.0, -4.6], "spread": [4.0, 3.3, 2.7]}, "other_reactions": [{"equation": "Ru(tmm)(CO)₃ → Ru(tmm)(CO)₂* + CO", "doubts": ["Some of these results are doubtful; see the notes after them."], "r²SCAN+rVV10": {"top_eV": 1.03, "reaction_energy_with_the_by_product_in_the_gas_eV": 0.93}, "notes_on_the_results": {"doubts": ["Its saddle is very loose, or another motion's."]}}]}}, "inhibitor_on_the_clean_surfaces": {"Ru(0001)": {"cell": "1.01 nm², 64 atoms before the gas, 3×3 k-points and 510 eV", "whole_molecule": {"held_by": "3 bonds between its C and the face's Ru and 1 bond between its N and the face's Ru", "shortest_distances_Å": {"its C to the face's Ru": 2.15, "its N to the face's Ru": 2.21}, "its_most_stretched_bond": "C–C, by 4%", "bader_charge_of_the_bound_molecule_e": -0.29, "binding_energy_eV": {"r²SCAN+rVV10": -3.48, "rev-vdW-DF2": -3.03, "optB88-vdW": -2.75, "spread": "0.73 eV (21%)"}, "vibrations": "calculated", "desorption": {"log10_prefactor_per_second_at_250_C": 19.0, "log10_rate_constant_per_second": {"r²SCAN+rVV10": [-22.2, -14.3, -8.9], "rev-vdW-DF2": [-16.8, -10.0, -5.3], "optB88-vdW": [-13.5, -7.2, -3.0], "spread": [8.7, 7.1, 5.9]}}}, "fastest_reaction_by_r²SCAN+rVV10_at_250_C": {"equation": "aniline → NHPh* + H*, by N–H scission", "doubts": ["Some of these results are doubtful; see the notes after them."], "sort": "scission of its N–H bond", "lengths_at_its_top_Å": {"N–H, parting": 1.45}, "bader_charge_of_the_gas's_atoms_at_its_end_e": -1.01, "barrier_eV": {"r²SCAN+rVV10": 0.95, "rev-vdW-DF2": 0.91, "optB88-vdW": 0.94, "spread": "0.04 eV (4%)"}, "reaction_energy_eV": {"r²SCAN+rVV10": -3.47, "rev-vdW-DF2": -3.03, "optB88-vdW": -2.73, "spread": "0.74 eV (21%)"}, "vibrations": "calculated and estimated", "log10_prefactor_per_second_at_250_C": 13.3, "notes_on_the_results": {"doubts": ["By r²SCAN+rVV10 at 250 °C its H could return within a second, so its rate holds only if that H is carried off.", "Its reaction energy is that of a lower form of the product, to which no way was calculated."]}}, "log10_rate_of_the_fastest_reaction_per_site_per_second": {"r²SCAN+rVV10": [4.1, 5.3, 5.3], "rev-vdW-DF2": [4.6, 5.3, 5.3], "optB88-vdW": [4.2, 5.3, 5.3], "spread": [0.5, 0.0, 0.0]}, "other_reactions": [{"equation": "aniline → C₆H₆N* + H*, by C–H scission", "r²SCAN+rVV10": {"reaction_energy_eV": -3.14}}]}, "SiO₂": {"cell": "1.45 nm², 101 atoms before the gas, 1×1 k-points and 540 eV", "whole_molecule": {"held_by": "1 hydrogen bond between its N and the face's H", "shortest_distances_Å": {"its N to the face's H": 1.73}, "bader_charge_of_the_bound_molecule_e": 0.11, "binding_energy_eV": {"r²SCAN+rVV10": -1.13, "rev-vdW-DF2": -1.03, "optB88-vdW": -1.3, "HSE06-D3(BJ)": -1.16, "ωB97M-V": -1.17, "spread": "0.27 eV (24%)"}, "vibrations": "calculated", "desorption": {"log10_prefactor_per_second_at_250_C": 17.4, "log10_rate_constant_per_second": {"r²SCAN+rVV10": [5.1, 7.5, 9.0], "rev-vdW-DF2": [6.3, 8.5, 9.9], "optB88-vdW": [3.1, 5.8, 7.7], "HSE06-D3(BJ)": [4.7, 7.2, 8.8], "ωB97M-V": [4.7, 7.1, 8.7], "spread": [3.2, 2.7, 2.2]}}}, "fastest_reaction_by_r²SCAN+rVV10_at_250_C": {"equation": "OH* + aniline → NHPh* + H₂O", "doubts": ["Some of these results are doubtful; see the notes after them."], "sort": "condensation of its N–H with the face's O–H group", "lengths_at_its_top_Å": {"N–H, parting": 1.34, "O–H, parting": 1.34, "Si–N, forming": 1.85, "H–O, forming": 1.18}, "barrier_eV": {"r²SCAN+rVV10": 1.66, "rev-vdW-DF2": 1.54, "optB88-vdW": 1.68, "HSE06-D3(BJ)": 1.67, "ωB97M-V": 1.8, "spread": "0.26 eV (16%)"}, "desorption_barrier_of_the_by_product_eV": {"r²SCAN+rVV10": 0.5, "rev-vdW-DF2": 0.38, "optB88-vdW": 0.46, "HSE06-D3(BJ)": 0.39, "ωB97M-V": 0.47, "spread": "0.12 eV (24%)"}, "vibrations": "calculated", "log10_prefactor_per_second_at_250_C": 11.8, "notes_on_the_results": {"doubts": ["An approximate top stands in for its transition state, so its rate is rough.", "Its top is a saddle that a separate search of ours found, and wasn't converged again here."]}}, "log10_rate_of_the_fastest_reaction_per_site_per_second": {"r²SCAN+rVV10": [-6.4, -4.9, -4.1], "rev-vdW-DF2": [-5.8, -4.7, -4.0], "optB88-vdW": [-6.5, -3.6, -3.0], "HSE06-D3(BJ)": [-6.5, -4.7, -4.0], "ωB97M-V": [-8.1, -5.9, -5.0], "spread": [2.3, 2.3, 2.0]}, "other_reactions": [{"equation": "aniline → NHPh* + H*, by N–H scission, opening one of the face's Si–O bonds", "r²SCAN+rVV10": {"reaction_energy_eV": -0.46}, "notes_on_the_results": {"doubts": ["At 250 °C its product mostly falls back."]}}]}}, "inhibitor_layers": {"Ru(0001)": {"form": "a layer of C₆H₆N from aniline, held by N–Ru and C–Ru bonds (aniline → C₆H₆N* + ½ H₂)", "molecules_in_the_cell": 3, "molecules_per_nm2": 1.9, "height_Å": 2.6, "bonds_to_the_face": {"N–Ru": {"for_each_molecule": 1.0, "mean_Å": 2.14}, "C–Ru": {"for_each_molecule": 4.7, "mean_Å": 2.28}}, "share_of_the_face_hidden_from_above": 0.74, "widest_opening_from_above_Å": 3.6, "widest_opening_with_one_missing_Å": 6.8, "energy_of_adding_the_first_eV": {"r²SCAN+rVV10": -2.85, "rev-vdW-DF2": -2.47, "optB88-vdW": -2.26, "spread": "0.59 eV (21%)"}, "loss_by_H₂": {"equation": "C₆H₆N* + H₂ → aniline + H*", "doubts": ["Some of these results are doubtful; see the notes after them."], "top_eV": {"rev-vdW-DF2": -0.07, "optB88-vdW": 0.04}, "note": "In r²SCAN+rVV10 its top is crossed far faster than this, and the rate is set by the escape of what leaves.", "reaction_energy_with_the_by_product_adsorbed_eV": {"rev-vdW-DF2": -0.86, "optB88-vdW": -0.77}, "reaction_energy_with_the_by_product_in_the_gas_eV": {"r²SCAN+rVV10": 1.84, "rev-vdW-DF2": 1.58, "optB88-vdW": 1.45, "spread": "0.39 eV (21%)"}, "vibrations": "calculated", "log10_rate_per_molecule_per_second": {"r²SCAN+rVV10": [-14.5, -9.3, -6.3], "rev-vdW-DF2": [-10.7, -6.8, -4.2], "optB88-vdW": [-9.2, -5.6, -3.2], "spread": [5.3, 3.7, 3.1]}, "notes_on_the_results": {"doubts": ["The layer is crowded, in that its weakest molecule gains 0.5 eV less than a lone one in r²SCAN+rVV10. Any one molecule's loss can relieve that, so a fast loss may only thin the layer."]}}}, "SiO₂": {"form": "a layer of C₆H₆N from aniline, held by N–Si bonds, in place of some of the face's OH (aniline + OH* → C₆H₆N* + H₂O)", "molecules_in_the_cell": 5, "molecules_per_nm2": 3.4, "height_Å": 3.9, "bonds_to_the_face": {"N–Si": {"mean_Å": 1.7}}, "hydrogen_bonds": {"the face's O–H to its N": {"for_each_molecule": 0.2, "mean_Å": 1.78}, "its N–H to the face's O": {"for_each_molecule": 0.2, "mean_Å": 2.17}}, "share_of_the_face_hidden_from_above": 0.81, "widest_opening_from_above_Å": 3.2, "widest_opening_with_one_missing_Å": 4.3, "energy_of_adding_the_first_eV": {"r²SCAN+rVV10": 0.11, "rev-vdW-DF2": 0.12, "optB88-vdW": -0.07, "HSE06-D3(BJ)": -0.05, "ωB97M-V": 0.0, "spread": "0.19 eV (173%)"}, "notes_on_the_results": {"doubts": ["By r²SCAN+rVV10 this form wouldn't be taken up in 100 s at 100 Pa and then stay for a second, between 100 and 300 °C, so the layer may not form.", "At 200 °C, with the inhibitor at 100 Pa and what it gives off at 0.1 Pa, this layer's free energy is about 0.4 eV a cell above that of a layer of 1 molecule, by r²SCAN+rVV10 and a lone molecule's thermal terms. So it would fill only with more of the inhibitor, or less of that gas."]}}}, "precursor_on_a_full_layer": {"Ru(0001)": {"cell": "1.57 nm², with 139 atoms in the slab and its layer, 2×2 k-points and a cutoff of 540 eV", "not_searched": ["No further reaction was searched, since in the learned potential the precursor reacts freely with the face itself."], "whole_molecule": {"held_by": "bonding of its C to the face's Ru, bonding of its Ru to the face's Ru, bonding of its O to the face's Ru and hydrogen bonding of its O to an inhibitor's H", "shortest_distances_Å": {"its C to the face's Ru": 1.94}, "height_of_its_Ru_above_the_undisturbed_layer's_highest_heavy_atom_Å": 0.1, "bader_charge_of_the_bound_molecule_e": -1.5, "binding_energy_eV": {"r²SCAN+rVV10": -3.82, "rev-vdW-DF2": -3.33, "optB88-vdW": -3.19, "spread": "0.63 eV (16%)"}, "vibrations": "estimated", "desorption": {"log10_prefactor_per_second_at_250_C": 20.4, "log10_rate_constant_per_second": {"r²SCAN+rVV10": [-24.7, -16.1, -10.2], "rev-vdW-DF2": [-18.9, -11.3, -6.3], "optB88-vdW": [-17.1, -9.9, -5.1], "spread": [7.6, 6.2, 5.1]}}}, "fastest_reaction_by_r²SCAN+rVV10_at_250_C": {"equation": "Ru(tmm)(CO)₃ → Ru(tmm)(CO)₂* + CO*", "doubts": ["Some of these results are doubtful; see the notes after them."], "sort": "scission of its Ru–CO bond", "lengths_at_its_top_Å": {"Ru–C, parting": 2.75}, "barrier_eV": {"r²SCAN+rVV10": 0.11, "rev-vdW-DF2": 0.12, "optB88-vdW": 0.13, "spread": "0.02 eV (18%)"}, "top_eV": {"r²SCAN+rVV10": -3.72, "rev-vdW-DF2": -3.21, "optB88-vdW": -3.06, "spread": "0.66 eV (18%)"}, "reaction_energy_eV": {"r²SCAN+rVV10": -4.05, "rev-vdW-DF2": -3.57, "optB88-vdW": -3.37, "spread": "0.68 eV (17%)"}, "vibrations": "estimated", "log10_prefactor_per_second_at_250_C": 12.9, "notes_on_the_results": {"doubts": ["By r²SCAN+rVV10 at 250 °C its product mostly falls back, so its rate rests on the assumed further step, and would be higher if that is quicker."]}}, "log10_rate_of_the_fastest_reaction_per_site_per_second": {"r²SCAN+rVV10": [2.9, 2.4, 2.0], "rev-vdW-DF2": [2.9, 2.4, 2.1], "optB88-vdW": [2.3, 1.9, 1.6], "spread": [0.6, 0.5, 0.5]}}, "SiO₂": "It wasn't calculated, since this layer isn't shown to stay at any of these temperatures, by any of the methods."}, "precursor_on_a_layer_with_one_molecule_missing": {"Ru(0001)": {"cell": "1.57 nm², with 126 atoms in the slab and its layer, 2×2 k-points and a cutoff of 540 eV", "not_searched": ["No further reaction was searched, since in the learned potential the precursor reacts freely with the face itself."], "whole_molecule": {"held_by": "bonding of its C to the face's Ru, bonding of its Ru to the face's Ru and bonding of its O to the face's Ru", "shortest_distances_Å": {"its C to the face's Ru": 1.94}, "height_of_its_Ru_above_the_undisturbed_layer's_highest_heavy_atom_Å": 0.1, "bader_charge_of_the_bound_molecule_e": -1.24, "binding_energy_eV": {"r²SCAN+rVV10": -4.12, "rev-vdW-DF2": -3.48, "optB88-vdW": -3.31, "spread": "0.81 eV (20%)"}, "vibrations": "estimated", "desorption": {"log10_prefactor_per_second_at_250_C": 18.9, "log10_rate_constant_per_second": {"r²SCAN+rVV10": [-30.0, -20.6, -14.3], "rev-vdW-DF2": [-22.3, -14.4, -9.1], "optB88-vdW": [-20.3, -12.8, -7.7], "spread": [9.7, 7.8, 6.6]}}}, "fastest_reaction_by_r²SCAN+rVV10_at_250_C": {"equation": "Ru(tmm)(CO)₃ → Ru(tmm)(CO)₂* + CO*", "doubts": ["Some of these results are doubtful; see the notes after them."], "sort": "scission of its Ru–CO bond", "lengths_at_its_top_Å": {"Ru–C, parting": 2.36}, "barrier_eV": {"r²SCAN+rVV10": 0.18, "rev-vdW-DF2": 0.15, "optB88-vdW": 0.12, "spread": "0.06 eV (33%)"}, "top_eV": {"r²SCAN+rVV10": -3.94, "rev-vdW-DF2": -3.33, "optB88-vdW": -3.19, "spread": "0.75 eV (19%)"}, "reaction_energy_eV": {"r²SCAN+rVV10": -4.14, "rev-vdW-DF2": -3.57, "optB88-vdW": -3.38, "spread": "0.76 eV (18%)"}, "vibrations": "estimated", "log10_prefactor_per_second_at_250_C": 12.9, "notes_on_the_results": {"doubts": ["By r²SCAN+rVV10 at 250 °C its product mostly falls back, so its rate rests on the assumed further step, and would be higher if that is quicker, as when its parts move apart on the metal or one of them desorbs."]}}, "log10_rate_of_the_fastest_reaction_per_site_per_second": {"r²SCAN+rVV10": [0.5, 0.4, 0.4], "rev-vdW-DF2": [1.3, 1.1, 1.0], "optB88-vdW": [1.1, 0.9, 0.8], "spread": [0.8, 0.7, 0.6]}}, "SiO₂": "It wasn't calculated, since this layer isn't shown to stay at any of these temperatures, by any of the methods."}, "comparison": {"about": "These are calculated steps on ideal slabs, and no forecast of whether or where a film grows, even where the methods agree. A rule that we built on such steps called 22 of 50 published cases of selective deposition rightly (44%), where always saying “no selectivity” gets 25. What follows comes from the same states as the rates above. The precursor's uptake is how often an empty site gains it for at least a second. Where the bound molecule stays that long, every collision is assumed to count, less any that a calculated saddle before that state turns back. Otherwise it's the collisions times the chance of its likeliest reaction that leaves its central atom there. It has a range where a product can fall back or carry that atom off, or where the whole molecule, if it ignored its neighbours, would fill most sites but leaves within a second, as the further step that uses that state up takes a second or no time. Where r²SCAN+rVV10 has a by-product leave within that second, its calculated exit is the further step, and gives no range. By our own criterion the inhibitor stays where a lone molecule takes the layer's form within 100 s at 100 Pa, and then can't return to the gas within a second. A form that loses an H to a metal, or an acidic one to a bare metallic nitride's N or a metal's adsorbed O (whose hop to the metal is assumed), stays instead unless it's over 0.2 eV uphill in free energy, with that H adsorbed or gone as H₂ at 0.1 Pa, and always where we lack the H's energy. The layer is then taken to be complete, unless heat removes one of its molecules, or takes one over the top of a scission on a metal (other than a β hydrogen's), within a second, which may only thin it, and the precursor then has no rate. Nor has it where a form that wouldn't last crosses such a top, or loses one of two fragments other than H, sooner than it returns to the gas. Otherwise, where no form stays the surface is taken to be clean, though a few molecules may still break there, and where only another form does, whose layer wasn't calculated, the precursor has no rate. A layer is full by our own cut-off on what a further molecule gains, and a missing molecule's site is as it was before the inhibitor came. Further bonds, cross-links and reactions of a molecule's leftover ligands are left out, and only a few sorts of loss were searched. A form that has given off a by-product is assumed not to return, though on a hydroxylated oxide it might, by taking a neighbouring OH's proton.", "the_inhibitor's_fate": {"Ru(0001)": {"note": "These leave out its decomposition, which has no calculated rate.", "r²SCAN+rVV10": ["stays unless it decomposes", "stays unless it decomposes", "stays unless it decomposes"], "rev-vdW-DF2": ["stays unless it decomposes", "stays unless it decomposes", "stays unless it decomposes"], "optB88-vdW": ["stays unless it decomposes", "stays unless it decomposes", "stays unless it decomposes"]}, "SiO₂": {"r²SCAN+rVV10": ["reacts too slowly to stay", "reacts too slowly to stay", "reacts too slowly to stay"], "rev-vdW-DF2": ["reacts too slowly to stay", "reacts too slowly to stay", "reacts too slowly to stay"], "optB88-vdW": ["reacts too slowly to stay", "reacts too slowly to stay", "reacts too slowly to stay"], "HSE06-D3(BJ)": ["reacts too slowly to stay", "reacts too slowly to stay", "reacts too slowly to stay"], "ωB97M-V": ["reacts too slowly to stay", "reacts too slowly to stay", "reacts too slowly to stay"]}}, "log10_of_the_precursor's_uptake_on_Ru(0001)_over_that_on_SiO₂": {"without the inhibitor": {"r²SCAN+rVV10": [7.6, 8.0, "7.0 to 9.6"], "rev-vdW-DF2": [8.5, "7.9 to 9.6", "7.5 to 11.0"], "optB88-vdW": [4.5, "4.7 to 6.4", "4.8 to 8.3"], "spread": [4.0, 3.3, 2.7]}}, "at_250_C": {"the inhibitor": "By r²SCAN+rVV10, on Ru(0001) the inhibitor stays unless it decomposes, and on SiO₂ it reacts too slowly to stay. On Ru(0001) one more molecule would still lower the free energy, by about 0.2 eV, so a real layer may be denser, and may block better. On Ru(0001) no rate is given for the layer's loss by heat. On SiO₂ the inhibitor would react in about 10^4.9 s, so a longer dose or a slightly lower barrier would leave some of it. On SiO₂ the inhibitor's own barrier is rough, as its top is no saddle. The film's own surface is like Ru(0001), so in this model further doses of the inhibitor would fare on the film as they do there.", "without the inhibitor": "By r²SCAN+rVV10, on Ru(0001) the precursor binds by 4.2 eV and stays, and is assumed to be taken up at every collision, which is an upper limit, as any barrier on its way in is left out. On Ru(0001) its bound state already has a bond far longer than in the gas, and so is partly reacted. On SiO₂ the precursor is taken up by reacting (O–H* + Ru(tmm)(CO)₃ → O–Ru(CO)₃(tmm·H)*), at about 10^-4 s⁻¹. Its calculated uptake is at least tenfold faster on Ru(0001) by all 3 methods."}}, "run_times": {"about": "Measured hours of all the calculations that this pair draws on, most of which other records share. A card is a GPU.", "programs": ["dft", "dft", "PET-MAD-S 1.6.0", "simple-dftd3 1.7"], "r²SCAN+rVV10": {"core_hours": 1120.48}, "rev-vdW-DF2": {"core_hours": 143.39}, "optB88-vdW": {"core_hours": 150.55}, "HSE06-D3(BJ)": {"core_hours": 3.92, "card_hours": 0.13}, "ωB97M-V": {"core_hours": 11.46, "card_hours": 0.27}, "searches, and other runs": {"core_hours": 453.86, "card_hours": 0.24}}}